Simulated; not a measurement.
{"reaction": "[Cu(H₂O)₄]⁺ + CH₃O₃S⁻ ⇌ [Cu(CH₃O₃S)(H₂O)₃] + H₂O", "what": "Binding of CH₃O₃S⁻, to give Cu(I) with 1 × methanesulfonate, at a net charge of 0", "ligand": {"name": "methanesulfonate", "as_a_neutral_molecule": "CH₄O₃S", "SMILES_without_its_movable_protons,_and_with_its_donors_numbered": "[O-:1]S(C)(=[O:2])=[O:3]"}, "about": "An equilibrium in water at 25 °C and infinite dilution, of the sort that decides what wet etches, cleans and polishes dissolve and keep in solution. A complex here has one central atom, and is given in its lowest form found, with whatever number of bound waters that has. Ions and ligands are crossed to fill series, so many of these species would really precipitate, polymerise or react further, or form too slowly to be seen, and none of that is considered.", "series": ["Binding of CH₃O₃S⁻, to give M(I) with 1 × methanesulfonate, at a net charge of 0", "Binding of L, with a charge of −1, to give Cu(I) with 1 × L, at a net charge of 0", "Binding of CH₃O₃S⁻, to give Cu(I) with n × methanesulfonate, at a net charge of +1 − n"], "method": {"solvent": "There are two models of the water, both inside a continuum. The fuller one gives each solute 12 explicit outer waters, beyond any that are bound to its centre. The other has no outer waters. The continuum has no hydrogen bonds, and hydrates small or highly charged ions too weakly, so without outer waters a reaction that neutralises charge is often too favourable by many powers of ten.", "structures": "The learned potential OrbMol-v2, with a cheap continuum and corrections from DFT, searched the number of bound waters, the donors, the protons' places, the shape and the conformation. The lowest forms were then relaxed in B3LYP-D4 by PySCF, in C-PCM water with SMD's radii, with def2-SVP on H to F, def2-TZVP on heavier atoms (less the main groups' f functions), and diffuse functions on N, chalcogens and halogens. They were ranked by their free energy in ωB97M-V, the main method, less 8 kJ/mol for each bound water, which is our estimate of its gain from outer waters. The lowest was given outer waters, as were any close second and any likely form with one or two more bound waters, which may last only among outer ones. The lowest of those was then taken, by that method and the potential's vibrations, or by DFT's own where those were in doubt. It's used in every method. The model with no outer waters uses the form from which that cluster was begun, which needn't be its own lowest. Except under its clusters, a species is described below as it is with no outer waters.", "outer_waters": "The learned potential searched about 250 arrangements of the outer waters on that form, and B3LYP-D4 relaxed the whole of the likeliest cluster in which the solute keeps its protons and ligands. Its vibrations are from one-sided differences of DFT's forces, less the potential's estimate of their anharmonic error. A solute X has the chemical potential of X(H₂O)₁₂, less that of (H₂O)₁₂ at a twelfth of the liquid's concentration. One minimum so stands for the liquid's many arrangements. Bound waters may come off as it relaxes, which leaves more than 12 outer ones, and those further ones are subtracted at water's own chemical potential. The solute's conformation isn't searched again among the waters, so it may keep an inner hydrogen bond that they would really open. A free ligand, or an ion with only water's ligands, usually has the mean of two or three independent searches. Any CCSD(T) value with outer waters is ωB97M-V's, plus what CCSD(T) changes in the reaction without them, in which each proton is for this counted as H₃O⁺ less H₂O. There is none if a species has another form among the waters.", "free_energies": "All methods share the terms for nuclear motion: a rigid rotor with B3LYP-D4's unscaled harmonic vibrations, from differences of its forces, with Grimme's free-rotor entropy for modes under about 100 cm⁻¹. Small imaginary wavenumbers, which waters' nearly free turns often give, count as real. The terms include the spin's multiplicity and the symmetry number, which for a complex and its clusters is that of its donors on the nearest ideal polyhedron, halved if it's chiral and its ligand isn't. A linear complex has the whole molecule's, if that is larger. Other forms, conformers and orbital degeneracy aren't counted. Solutes are at 1 mol/L, and water is the pure liquid.", "energies": "Final energies are single points by PySCF, in the def2-TZVPD basis with density fitting, in SMD's continuum of water at 25 °C, with SMD18's radii for Br and I and at least 2 Å for each metal. Elements past Kr have def2's scalar-relativistic core potentials, and there is no other relativity, no spin–orbit coupling and no counterpoise correction. The second continuum is C-PCM, with 1.2 times the van der Waals radii (1.32 Å for H, and at least 2.4 Å for metals) and no surface tensions. The values in a vacuum are on the same structures. There most ions with two or more negative charges don't bind their last electrons, which only the basis holds in. CCSD(T) is a composite estimate of its basis limit in a vacuum, with ωB97M-V's solvation energy added: Hartree–Fock in quadruple zeta, MP2's correlation extrapolated from triple and quadruple zeta (both by PySCF), and Psi4's DLPNO-CCSD(T) less its local MP2 in triple zeta, with its normal cut-offs, but for a tight one on pairs and looser ones on triples. The bases are jun-cc-pV(n+d)Z for H, B to F and Al to Cl, cc-pwCVnZ for the d block, and aug-cc-pwCVnZ less its highest diffuse shell for the heavier p block, with core potentials from Cu on. The d block's outer cores and the heavier p block's d shells are correlated, and other cores are frozen. On 14 small reactions of ours, the local approximation was 0.014 eV (0.6% of their mean size) from canonical CCSD(T) on average, and at most 0.04 eV (3%), and bound every complex a little too weakly.", "water": "With outer waters, a water molecule's chemical potential is the step from (H₂O)₁₂ to (H₂O)₁₃, by the means of about 16 searches of each. Without them, it's that of one molecule in the continuum, at 55.34 mol/L.", "properties": "Charges, spins and Wiberg's bond orders are of ωB97M-V's orbitals in SMD, in intrinsic atomic orbitals that are built on the free atoms' Hartree–Fock orbitals. The frontier levels are that calculation's too, where the lowest empty one is often a diffuse state, and the dipole is about the centre of mass.", "tests": "Of 464 species that were searched again with twice the starts, 13 came out over 14 kJ/mol lower with outer waters, which is 2.5 powers of ten in a constant, and 13 as much higher. The largest fall was 25 kJ/mol. Of 925 searches of outer waters on ions that had several, 1 ended over 25 kJ/mol above their middle one, or the lower of two. Such a stray is left out, but wouldn't be noticed in a complex with a ligand, which nearly always has only one. In 189 reactions with no outer waters, ωB97M-V/def2-QZVPPD was 2.9 kJ/mol from the main method on average (4.2% of their free energies' mean size). In 189 reactions with no outer waters, ωB97M-V by Psi4 was 0.9 kJ/mol from the main method on average (1.3% of their free energies' mean size).", "runs": "The runs below include those on rival forms, whose warnings needn't apply to the forms that are used."}, "results": [{"model": "with 12 outer waters", "equation": "[Cu(H₂O)₄]⁺ + CH₃O₃S⁻ ⇌ [Cu(CH₃O₃S)(H₂O)₃] + H₂O", "known_error": "Against 553 binding constants that were measured, or follow from measured constants, ωB97M-V's values with 12 outer waters were 2.5 powers of ten off on average (50% of their mean size), with a mean error of +1.8. The other methods' average misses were: PBE0-D3(BJ) 3.3, r²SCAN-D4 2.9, CCSD(T) 2.5 (on 131). Between like-charged cases that differ only in the ion or the ligand, the 2741 changes were off by 67% of their measured mean size, and 92% of the 1754 of a power of ten or more had the right sign. Within one oxidation state, the 2708 changes were off by 67% of their measured mean size, and 92% of the 1736 of a power of ten or more had the right sign. The check of ωB97M-V, whose marks were 2 powers of ten, 50% and 85%, was missed. For the 270 with a ligand that we class, like this one, as binding by one donor, the mean error was +0.3, with a standard deviation of 1.9. For the 47 with this case's charges, the mean error was +0.0, with a standard deviation of 2.1. For the 5 with this ion, the mean error was −1.1, with a standard deviation of 1.3. Too few have this ligand to give an error for those.", "scatter": "Independent searches of one solute's outer waters scatter by about 6 kJ/mol, which here is a standard deviation of about 1.4 in the value.", "log₁₀ K of binding": {"ωB97M-V": 0.0, "PBE0-D3(BJ)": 0.4, "r²SCAN-D4": 0.5, "CCSD(T)": 0.2}, "agreement": "The 4 methods agree in sign, and span 0.5. They share the structures and the model of the water, whose errors aren't in that spread."}, {"model": "with no outer waters", "equation": "[Cu(H₂O)₄]⁺ + CH₃O₃S⁻ ⇌ [Cu(CH₃O₃S)(H₂O)₃] + H₂O", "known_error": "Against 553 binding constants that were measured, or follow from measured constants, ωB97M-V's values with no outer waters were 9.3 powers of ten off on average (185% of their mean size), with a mean error of +9.3. The other methods' average misses were: PBE0-D3(BJ) 10.0, r²SCAN-D4 10.1, LC-ωPBE-D3(BJ) 10.4, CCSD(T) 9.1 (on 188). Between like-charged cases that differ only in the ion or the ligand, the 2741 changes were off by 121% of their measured mean size, and 93% of the 1754 of a power of ten or more had the right sign. Within one oxidation state, the 2708 changes were off by 120% of their measured mean size, and 93% of the 1736 of a power of ten or more had the right sign. The check of ωB97M-V, whose marks were 2 powers of ten, 50% and 85%, was missed. For the 270 with a ligand that we class, like this one, as binding by one donor, the mean error was +6.9, with a standard deviation of 5.1. For the 47 with this case's charges, the mean error was +7.4, with a standard deviation of 4.2. For the 5 with this ion, the mean error was +1.9, with a standard deviation of 2.8. Too few have this ligand to give an error for those.", "log₁₀ K of binding": {"ωB97M-V": 0.1, "PBE0-D3(BJ)": 0.6, "r²SCAN-D4": 1.5, "LC-ωPBE-D3(BJ)": 0.2, "CCSD(T)": 0.3}, "agreement": "The 5 methods agree in sign, and span 1.4. They share the structures and the model of the water, whose errors aren't in that spread.", "in_another_continuum": {"ωB97M-V in C-PCM": 1.9}}], "free_energy's_parts_kJ_per_mol": {"ωB97M-V energy in a vacuum": -461.8, "ωB97M-V SMD solvation": 428.8, "B3LYP-D4 nuclear motion, with spin and symmetry": 32.3, "total with no outer waters": -0.7, "ωB97M-V change to the model with outer waters": 0.7, "total with 12 outer waters": -0.1}, "species": [{"species": "[Cu(H₂O)₄]⁺", "spin": "singlet", "coordination_number": 4, "shape": "tetrahedral", "bonds_to_the_centre": [{"donor": "H₂O", "B3LYP-D4_lengths_Å": [2.13, 2.135, 2.158, 2.171], "ωB97M-V_bond_orders": [0.12, 0.11, 0.1, 0.1]}], "ωB97M-V_charges_e": {"Cu": 0.76, "H₂O, on average": 0.06}, "most_positive_proton": {"on": "O", "ωB97M-V_charge_e": 0.43, "B3LYP-D4_bond_length_Å": 0.97}, "ωB97M-V_levels_eV": {"highest filled": -8.526, "lowest empty": 0.333}, "ωB97M-V_dipole_D": 4.19, "ωB97M-V_SMD_solvation_energy_kJ_per_mol": -285.2, "CCSD_T1_diagnostic": 0.0129, "B3LYP-D4_zero_point_energy_kJ_per_mol": 247.7, "B3LYP-D4_symmetric_stretch_of_the_bonds_to_the_centre_cm⁻¹": 277, "symmetry_number": 12, "searched": {"relaxations by the learned potential": 264, "constitutions ranked by DFT": 9, "forms that DFT began to relax": 6}, "other_forms": [{"form": "[Cu(H₂O)₃]⁺", "spin": "singlet", "shape": "T-shaped", "donors": {"H₂O": 3}, "free_energy_above_it_with_no_outer_waters_kJ_per_mol": {"ωB97M-V": -3.2, "PBE0-D3(BJ)": -3.8, "r²SCAN-D4": -4.4, "LC-ωPBE-D3(BJ)": -6.5}}, {"form": "[Cu(H₂O)₂]⁺", "spin": "singlet", "shape": "linear", "donors": {"H₂O": 2}, "free_energy_above_it_with_no_outer_waters_kJ_per_mol": {"ωB97M-V": -0.9, "PBE0-D3(BJ)": -2.3, "r²SCAN-D4": 0.8, "LC-ωPBE-D3(BJ)": -6.2}}], "forms_compared_with_outer_waters": {"about": "Each is from its own search, and as DFT left it. Their free energies are by ωB97M-V and the learned potential's vibrations, and are unsure by about 10 kJ/mol. ", "forms": [{"form": "[Cu(H₂O)₄]⁺", "spin": "singlet", "shape": "tetrahedral", "donors": {"H₂O": 4}, "free_energy_kJ_per_mol": 0}, {"form": "[Cu(H₂O)₃]⁺", "spin": "singlet", "shape": "trigonal planar", "donors": {"H₂O": 3}, "free_energy_kJ_per_mol": 6}]}, "its_clusters_with_outer_waters": [{"hydrogen_bonds_given_to_the_outer_waters": 8, "hydrogen_bonds_taken_from_them": 4, "ωB97M-V_charge_on_them_e": 0.31, "B3LYP-D4_bonds_to_the_centre_Å": {"H₂O": [2.062, 2.175, 2.176, 2.201]}, "ωB97M-V_chemical_potential_less_that_with_no_outer_waters_kJ_per_mol": -1.8}, {"hydrogen_bonds_given_to_the_outer_waters": 8, "hydrogen_bonds_taken_from_them": 4, "ωB97M-V_charge_on_them_e": 0.32, "B3LYP-D4_bonds_to_the_centre_Å": {"H₂O": [2.064, 2.183, 2.183, 2.208]}, "ωB97M-V_chemical_potential_less_that_with_no_outer_waters_kJ_per_mol": -3.8}]}, {"species": "CH₃O₃S⁻", "spin": "singlet", "ωB97M-V_most_negative_donor's_charge_e": -1.08, "ωB97M-V_levels_eV": {"highest filled": -9.793, "lowest empty": 1.113}, "ωB97M-V_dipole_D": 5.96, "ωB97M-V_SMD_solvation_energy_kJ_per_mol": -288.1, "CCSD_T1_diagnostic": 0.0158, "B3LYP-D4_zero_point_energy_kJ_per_mol": 131.2, "symmetry_number": 3, "searched": {"relaxations by the learned potential": 132, "constitutions ranked by DFT": 1, "forms that DFT began to relax": 1}, "its_clusters_with_outer_waters": [{"hydrogen_bonds_given_to_the_outer_waters": 0, "hydrogen_bonds_taken_from_them": 5, "ωB97M-V_charge_on_them_e": -0.29, "ωB97M-V_chemical_potential_less_that_with_no_outer_waters_kJ_per_mol": 7.9}, {"hydrogen_bonds_given_to_the_outer_waters": 0, "hydrogen_bonds_taken_from_them": 7, "ωB97M-V_charge_on_them_e": -0.35, "ωB97M-V_chemical_potential_less_that_with_no_outer_waters_kJ_per_mol": 8.9}, {"hydrogen_bonds_given_to_the_outer_waters": 0, "hydrogen_bonds_taken_from_them": 5, "ωB97M-V_charge_on_them_e": -0.28, "ωB97M-V_chemical_potential_less_that_with_no_outer_waters_kJ_per_mol": 6.8}]}, {"species": "[Cu(CH₃O₃S)(H₂O)₃]", "spin": "singlet", "coordination_number": 4, "shape": "irregular, and nearest to tetrahedral", "bonds_to_the_centre": [{"donor": "sulfuryl O of CH₃O₃S", "B3LYP-D4_lengths_Å": [2.352], "ωB97M-V_bond_orders": [0.07]}, {"donor": "H₂O", "B3LYP-D4_lengths_Å": [2.039, 2.052, 2.258], "ωB97M-V_bond_orders": [0.15, 0.15, 0.08]}], "ωB97M-V_charges_e": {"Cu": 0.74, "CH₃O₃S": -0.82, "H₂O, on average": 0.03}, "most_positive_proton": {"on": "O", "ωB97M-V_charge_e": 0.435, "B3LYP-D4_bond_length_Å": 0.971}, "ωB97M-V_levels_eV": {"highest filled": -8.464, "lowest empty": 0.534}, "ωB97M-V_dipole_D": 7.16, "ωB97M-V_SMD_solvation_energy_kJ_per_mol": -113.7, "CCSD_T1_diagnostic": 0.0153, "B3LYP-D4_zero_point_energy_kJ_per_mol": 327.7, "symmetry_number": 3, "searched": {"relaxations by the learned potential": 176, "constitutions ranked by DFT": 14, "forms that DFT began to relax": 9}, "other_forms": [{"form": "[Cu(CH₃O₃S)(H₂O)₂]", "spin": "singlet", "shape": "T-shaped", "donors": {"sulfuryl O of CH₃O₃S": 1, "H₂O": 2}, "free_energy_above_it_with_no_outer_waters_kJ_per_mol": {"ωB97M-V": -8.4, "PBE0-D3(BJ)": -9.4, "r²SCAN-D4": -6.7, "LC-ωPBE-D3(BJ)": -12.6}}, {"form": "[Cu(CH₃O₃S)(H₂O)]", "spin": "singlet", "shape": "linear", "donors": {"sulfuryl O of CH₃O₃S": 1, "H₂O": 1}, "free_energy_above_it_with_no_outer_waters_kJ_per_mol": {"ωB97M-V": -10.8, "PBE0-D3(BJ)": -11.8, "r²SCAN-D4": -6.2, "LC-ωPBE-D3(BJ)": -18.0}}], "B3LYP-D4_harmonic_wavenumbers_cm⁻¹": "34 45 48 69 79 86 107 119 159 187 204 225 290 306 335 344 350 364 414 427 500 508 533 540 559 720 768 826 967 970 1021 1118 1129 1337 1404 1404 1580 1587 1589 3056 3175 3177 3422 3510 3755 3805 3811 3825", "B3LYP-D4_atoms_Å": "Cu 0.000 0.000 0.000; O -0.237 1.786 1.512; S -1.284 2.745 1.109; C -1.423 3.939 2.408; O -0.910 3.477 -0.114; O -2.600 2.090 0.983; H -0.453 4.441 2.521; H -1.697 3.414 3.332; H -2.201 4.663 2.130; O -2.017 -0.373 -0.071; O 0.374 1.511 -1.635; O 1.867 -0.780 0.247; H -2.425 0.429 0.335; H -0.114 1.301 -2.447; H 2.560 -0.102 0.307; H -2.307 -1.123 0.472; H -0.069 2.309 -1.270; H 1.984 -1.331 1.038", "forms_compared_with_outer_waters": {"about": "Each is from its own search, and as DFT left it. Their free energies are by ωB97M-V and the learned potential's vibrations, and are unsure by about 10 kJ/mol. ", "forms": [{"form": "[Cu(CH₃O₃S)(H₂O)₃]", "spin": "singlet", "shape": "tetrahedral", "donors": {"sulfuryl O of CH₃O₃S": 1, "H₂O": 3}, "free_energy_kJ_per_mol": 0}, {"form": "[Cu(CH₃O₃S)(H₂O)₂]", "spin": "singlet", "shape": "T-shaped", "donors": {"sulfuryl O of CH₃O₃S": 1, "H₂O": 2}, "free_energy_kJ_per_mol": 14}]}, "its_clusters_with_outer_waters": [{"hydrogen_bonds_given_to_the_outer_waters": 4, "hydrogen_bonds_taken_from_them": 5, "ωB97M-V_charge_on_them_e": 0.02, "B3LYP-D4_bonds_to_the_centre_Å": {"sulfuryl O of CH₃O₃S": [2.078], "H₂O": [2.019, 2.286, 2.299]}, "ωB97M-V_chemical_potential_less_that_with_no_outer_waters_kJ_per_mol": -3.3}], "the_first_cluster's_B3LYP-D4_atoms_Å": "Cu 0.000 0.000 0.000; O -0.683 1.806 0.768; S -1.872 2.461 0.151; C -2.173 3.905 1.123; O -1.601 2.879 -1.224; O -3.064 1.603 0.256; H -1.286 4.548 1.068; H -2.362 3.590 2.158; H -3.051 4.416 0.707; O -2.039 -1.032 -0.054; O 0.006 0.716 -2.184; O 1.361 -1.487 0.116; H -2.618 -0.261 0.101; H -0.552 -0.008 -2.561; H 2.277 -1.106 0.130; H -2.083 -1.582 0.766; H -0.561 1.509 -2.129; H 1.237 -2.020 0.943; O 5.223 -2.191 -1.569; H 4.782 -1.537 -0.978; H 5.176 -3.034 -1.093; O -2.450 -0.389 3.953; H -3.188 0.102 3.520; H -1.661 0.199 3.837; O 2.762 0.670 -2.549; H 2.916 -0.192 -3.006; H 1.784 0.729 -2.455; O -1.431 -1.563 -2.739; H -0.626 -2.122 -2.637; H -1.783 -1.499 -1.824; O -0.273 1.230 3.508; H -0.420 1.475 2.572; H 0.523 0.647 3.492; O 0.982 -2.869 -2.222; H 1.133 -2.448 -1.339; H 0.969 -3.823 -2.056; O 1.912 -0.472 3.480; H 1.534 -1.319 3.147; H 2.534 -0.194 2.790; O -1.921 -2.408 2.304; H -2.154 -1.689 2.964; H -2.517 -3.149 2.490; O -4.431 1.028 2.620; H -5.188 0.479 2.365; H -3.979 1.241 1.775; O 3.735 -0.281 -0.233; H 3.405 0.201 -1.043; H 4.070 0.396 0.374; O 0.757 -2.745 2.409; H 1.019 -3.650 2.635; H -0.236 -2.721 2.423; O 3.245 -1.884 -3.541; H 3.971 -2.081 -2.907; H 2.451 -2.302 -3.137"}], "run_times": ["a search by a learned potential (OrbMol-v2, with a cheap continuum), with single points by B3LYP-D4 in C-PCM water in PySCF, 3 runs (3 to 16 atoms): 18 to 95 s each on 8 vCPUs (AMD EPYC, Intel Xeon).", "relaxation of the likeliest forms by B3LYP-D4 in C-PCM water, in PySCF, 3 runs (3 to 13 atoms): 17 to 305 s each on 4 vCPUs (AMD EPYC, Intel Xeon).", "a search by a learned potential (OrbMol-v2, with a cheap continuum), with single points and forces by B3LYP-D4 in C-PCM water in PySCF, 2 runs (13 to 18 atoms): 83 to 393 s each on 8 vCPUs (AMD EPYC).", "vibrations by B3LYP-D4 in C-PCM water, in PySCF, 5 runs (3 to 13 atoms): 5 to 208 s each on 4 vCPUs (AMD EPYC, Intel Xeon).", "def2-TZVPD single points in PySCF, in four functionals in SMD water, and in ωB97M-V also in C-PCM and a vacuum, 9 runs (3 to 18 atoms): 11 to 515 s each on 4 vCPUs (AMD EPYC, Intel Xeon).", "a search of outer waters by a learned potential (OrbMol-v2, with a cheap continuum), 9 runs (44 to 54 atoms): 643 to 995 s each on 32 vCPUs (AMD EPYC).", "relaxation with outer waters by B3LYP-D4 in C-PCM water, in PySCF, 9 runs (44 to 54 atoms): 387 to 924 s each on 16 vCPUs (AMD EPYC, Intel Xeon).", "def2-TZVPD single points in PySCF, in three functionals in SMD water, 8 runs (44 to 51 atoms): 560 to 1,026 s each on 16 vCPUs (AMD EPYC).", "vibrations with outer waters by B3LYP-D4 in C-PCM water, in PySCF, 9 runs (44 to 54 atoms): 1,102 to 2,380 s each on 32 vCPUs (AMD EPYC).", "relaxation of the likeliest forms by B3LYP-D4 in C-PCM water, in PySCF (18 atoms): 588 s on 8 vCPUs (AMD EPYC).", "vibrations by B3LYP-D4 in C-PCM water, in PySCF, 3 runs (12 to 18 atoms): 104 to 276 s each on 16 vCPUs (AMD EPYC).", "def2-TZVPD single points in PySCF, in three functionals in SMD water (54 atoms): 804 s on 32 vCPUs (Intel Xeon)."]}